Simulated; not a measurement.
{"formula": "K2TlCrCl6", "space_group": "P2_1/c", "property": "refractive index and optical absorption", "method": {"name": "r²SCAN+U+rVV10 by independent particles, moved to HSE06's gap, without excitons, local fields, phonons or spin–orbit coupling", "program": "dft", "known_error": "We have no test on magnets, and in our tests on 54 other crystals with direct gaps over 1.2 eV, it missed the refractive index measured below the gap by 3% on average."}, "notes": ["In a magnet one shift for all transitions is crude, and those within an ion's own shell, which colour many such crystals, are missing. If p, d or f levels of Tl form a band edge, spin–orbit coupling mixes them, which can brighten a weak or forbidden transition, though not one that parity forbids.", "The onsets share the error of HSE06's gap. In our tests on 44 magnetic insulators of 3d metals, HSE06 missed the measured gap, mostly an edge of absorption, by 0.7 eV on average, and was usually too wide.", "The remaining notes are on the crystal's structure and ground state.", "In our tests on five chlorides and bromides, the gap in r²SCAN with a U was up to 1.5 eV too narrow.", "r²SCAN+U+rVV10 can choose the wrong magnetic order, or give one to a crystal that really has none."], "structure": {"cell": {"a": 7.002, "b": 7.67, "c": 12.527, "beta": 125.37}, "sites": [["K", "4e", 0.287, 0.0856, 0.7522], ["Tl", "2a", 0, 0, 0], ["Cr", "2d", 0.5, 0, 0.5], ["Cl", "4e", 0.1659, 0.0408, 0.2841], ["Cl", "4e", 0.2688, 0.6566, 0.0495], ["Cl", "4e", 0.4173, 0.2337, 0.0632]], "relaxed_in": "r²SCAN+U+rVV10 (U = 1 eV on Cr)", "starting_structure": "a calculated one from the Alexandria database"}, "values": {"refractive_index_at_long_wavelengths": 1.85, "electronic_permittivity": 3.42, "refractive_index_at_589_nm": 1.92, "refractive_index_at_589_nm_by_polarisation": {"at 6° from a": 1.91, "nearly perpendicular to the ab plane": 1.92, "along b": 1.93}, "birefringence_at_long_wavelengths": 0.02, "birefringence_at_589_nm": 0.026, "abbe_number": 15, "onset_of_direct_absorption_at_1_per_μm_eV": 3.4, "onset_above_band_gap_eV": 0.02, "onset_of_direct_absorption_at_10_per_μm_eV": 3.42, "direct_absorption_at_589_nm_per_μm": 0, "efficiency_of_an_ideal_solar_cell_0.5_μm_thick_by_direct_absorption_percent": 1.5}, "ground_state": {"method": "r²SCAN+U+rVV10", "program": "dft", "energy_above_hull_meV_per_atom": 30, "magnetic_order": "antiferromagnetic"}, "notes_on_the_results": {"notes": ["Every transition is moved up by 0.86 eV, which makes the least direct gap 3.40 eV, as in HSE06. The band gap in HSE06 is 3.38 eV, and without phonons nothing is absorbed between the two.", "The transition across r²SCAN+U+rVV10's least direct gap is weak: its Kane energy 2|p|²/m is 0.21 eV, as a mean over polarisations. Several states lie at each end, and the Kane energy is summed over those at one end. The first transition at that point whose mean Kane energy is 1 eV or more lies 1.25 eV higher. But absorption is strong just above that gap, so the transition across the least direct gap doesn't describe the edge.", "Up to 10 eV, the mean ε₂, smoothed by 0.1 eV, has peaks of 2.5 at 3.6 eV, 2.7 at 4.9 eV, 5.3 at 6.3 eV and 3.5 at 7.6 eV.", "The remaining notes are on the crystal's structure and ground state.", "The spins lie 7.0 Å or more apart and hardly couple, so they would be paramagnetic at all but the lowest temperatures."]}, "run_times": {"this_property": ["HSE06 single point with band energies (40 atoms, 9 k-points, bands at 8 k-points, spin-polarised): 2.2 min on 32 vCPUs (Intel Xeon).", "r²SCAN+U+rVV10 single point with independent-particle optics (40 atoms, 36 k-points, 18-point k-mesh for the optics, 389 bands, k·p interpolation between the k-points, spin-polarised): 2.4 min on 16 vCPUs (Intel Xeon).", "r²SCAN+U+rVV10 single point with independent-particle optics (40 atoms, 36 k-points, 1 k-point for the optics, 103 empty bands, spin-polarised): 2.3 min on 16 vCPUs (Intel Xeon).", "Together these used 2.4 vCPU-hours."]}}